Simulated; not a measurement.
{"formula": "HfZrTiPd4As4", "space_group": "Pm", "property": "electric field gradients and quadrupole couplings", "method": {"name": "r²SCAN", "program": "dft", "known_error": "In our tests on 74 crystals, 83 quadrupole couplings of various elements lay typically 10% from the measured ones, and within 25% four times in five, though small ones can be far off."}, "notes": ["The gradients are for atoms at rest. Vzz is the tensor's principal value of largest size. A coupling is the size of eQVzz/h, for the isotope's tabulated quadrupole moment Q (Stone, IAEA, INDC(NDS)-0833, 2021). A site's number counts its element's sites in the structure's order.", "Spin–orbit coupling is left out, which can move the gradients at and beside Hf. In our tests it moved some heavy elements' by next to nothing, and Bi's in Bi₂Se₃ by over half."], "caution": "Some of these results are doubtful; see the notes after them.", "structure": {"cell": {"a": 6.593, "b": 3.866, "c": 7.635, "beta": 90.94}, "sites": [["Hf", "1a", 0, 0, 0], ["Zr", "1a", 0.4982, 0, 0.1358], ["Ti", "1b", 0.5777, 0.5, 0.5112], ["Pd", "1a", 0.4122, 0, 0.7582], ["Pd", "1a", 0.8998, 0, 0.3844], ["Pd", "1b", 0.1883, 0.5, 0.2622], ["Pd", "1b", 0.6817, 0.5, 0.8817], ["As", "1a", 0.3055, 0, 0.45], ["As", "1a", 0.8101, 0, 0.6927], ["As", "1b", 0.2712, 0.5, 0.9355], ["As", "1b", 0.7854, 0.5, 0.2025]], "relaxed_in": "r²SCAN", "starting_structure": "a calculated one from the Open Quantum Materials Database"}, "values": {"sites": {"Hf": {"Vzz_1e21_V_per_m2": -8.34, "asymmetry": 0.05, "isotope": "177Hf", "quadrupole_coupling_size_MHz": 680, "highest_NQR_line_MHz": 146}, "Zr": {"Vzz_1e21_V_per_m2": -3.03, "asymmetry": 0.02, "isotope": "91Zr", "quadrupole_coupling_size_MHz": 12.9, "highest_NQR_line_MHz": 3.87}, "Ti": {"Vzz_1e21_V_per_m2": 2.69, "asymmetry": 0.79, "isotope": "49Ti", "quadrupole_coupling_size_MHz": 16.1, "highest_NQR_line_MHz": 3.21}, "Pd1": {"Vzz_1e21_V_per_m2": null}, "Pd2": {"Vzz_1e21_V_per_m2": null}, "Pd3": {"Vzz_1e21_V_per_m2": null}, "Pd4": {"Vzz_1e21_V_per_m2": null}, "As1": {"Vzz_1e21_V_per_m2": 4.08, "asymmetry": 0.97, "Vzz_axis": "towards a neighbouring Pd", "isotope": "75As", "quadrupole_coupling_size_MHz": 30.7, "highest_NQR_line_MHz": 17.6}, "As2": {"Vzz_1e21_V_per_m2": -15.1, "asymmetry": 0.58, "Vzz_axis": "towards a neighbouring Hf", "isotope": "75As", "quadrupole_coupling_size_MHz": 114, "highest_NQR_line_MHz": 60.1}, "As3": {"Vzz_1e21_V_per_m2": 12.2, "asymmetry": 0.08, "Vzz_axis": "towards a neighbouring Pd", "isotope": "75As", "quadrupole_coupling_size_MHz": 91.9, "highest_NQR_line_MHz": 46.0}, "As4": {"Vzz_1e21_V_per_m2": 5.95, "asymmetry": 0.26, "Vzz_axis": "towards a neighbouring Pd", "isotope": "75As", "quadrupole_coupling_size_MHz": 44.7, "highest_NQR_line_MHz": 22.6}}}, "ground_state": {"method": "r²SCAN", "program": "dft", "energy_above_hull_meV_per_atom": 29, "magnetic_order": "none"}, "notes_on_the_results": {"notes": ["In 10²¹ V/m², Vzz comes out as −3.81 (asymmetry 0.03) at Pd1, −3.01 (asymmetry 0.25) at Pd2, −1.02 (asymmetry 0.82) at Pd3 and +3.45 (asymmetry 0.33) at Pd4. That isn't given as a value, since it's what is left of large parts that cancel, on which our codes have disagreed.", "By Löwdin's projections, As2's p orbital along the axis of Vzz holds 1.36 electrons, and the two across it 1.20 each on average; As3's p orbital along the axis of Vzz holds 1.20 electrons, and the two across it 1.31 each on average; As4's p orbital along the axis of Vzz holds 1.26 electrons, and the two across it 1.30 each on average. These counts move charge from anions to cations, so they compare only between sites with like neighbours, and to about 0.03 electron. In our tests an imbalance of under 0.2 electron followed the gradient poorly.", "At Hf, Zr and Ti, a coarser mesh of k-points may change the gradient by up to a quarter, or by 0.04 × 10²¹ V/m² where it is small.", "Where the asymmetry is near 1, Vzz's sign and axis say little."]}, "run_times": {"this_property": ["r²SCAN single point with electric field gradients, 2 runs (11 atoms): 36 s (448 k-points) and 1.7 min (924 k-points) on 16 vCPUs (Intel Xeon).", "r²SCAN single point (11 atoms, 448 k-points): 58 s on 16 vCPUs (AMD EPYC).", "Together these used 53 vCPU-minutes."]}}